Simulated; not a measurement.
{"formula": "FeCoZn2", "space_group": "P4mm", "property": "altermagnetism and spin splitting", "method": {"name": "r²SCAN", "program": "dft", "known_error": "Its classing of a given order agreed with a second analysis for all 137 antiferromagnets in our tests, so it is as sure as the calculated order and structure."}, "notes": ["The remaining notes are on the crystal's structure and ground state.", "r²SCAN puts the magnetic metals Cr, Fe and Co too low in energy beside many of their compounds, so one that has been made can seem unstable, most of all where that element is among its competing phases.", "r²SCAN can give a metal moments that are too large, or that the real one lacks, and can choose the wrong order."], "structure": {"cell": {"a": 2.937, "c": 5.808}, "sites": [["Fe", "1a", 0, 0, 0], ["Co", "1b", 0.5, 0.5, 0.21], ["Zn", "1a", 0, 0, 0.4626], ["Zn", "1b", 0.5, 0.5, 0.7395]], "relaxed_in": "r²SCAN", "starting_structure": "a calculated one from the Alexandria database"}, "values": {"is_altermagnet": false, "largest_spin_moment_within_a_sphere_μB": 2.91}, "ground_state": {"method": "r²SCAN", "program": "dft", "energy_above_hull_meV_per_atom": 81, "magnetic_order": "antiferromagnetic"}, "notes_on_the_results": {"notes": ["In the calculated order, spins are parallel out to 4.80 Å, and opposed in all of the Co–Fe pairs at 5.04 Å and in all of the Co–Co pairs at 5.81 Å. The real crystal's pattern can be another.", "It isn't an altermagnet, since a translation takes one spin's atoms to the other's, which makes the two spins' bands the same at every k-point. None of the orders that were searched is one."]}}